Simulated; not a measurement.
{"formula": "Y2SiO5", "space_group": "C2/c", "property": "relaxed structure and ground state", "method": {"name": "r²SCAN+rVV10", "program": "dft", "in_general": "The crystal is relaxed with density functional theory in a plane-wave PAW code, using r²SCAN+rVV10, with spin. That is r²SCAN, a meta-GGA functional, with the nonlocal rVV10 term for dispersion forces. DFT starts from a learned potential's guess (PET-MAD or PET-OMat) where that lies near the starting structure, and from the starting structure too where the guess goes far. A few collinear magnetic orders are tried wherever a moment survives, and the relaxation keeps the starting symmetry unless such an order lowers it. All this is at 0 K, for perfectly ordered crystals, without zero-point energy, spin–orbit coupling or a Hubbard U."}, "values": {"volume_Å3_per_atom": 13.22, "density_g_per_cm3": 4.49, "formation_energy_eV_per_atom": -3.705, "cohesive_energy_eV_per_atom": 7.17, "band_gap_eV": 5.45, "least_direct_gap_eV": 5.45, "magnetic_order": "none"}, "structure": {"cell": {"a": 14.404, "b": 6.694, "c": 10.373, "beta": 122.24}, "sites": [["Y", "8f", 0.0366, 0.2448, 0.4635], ["Y", "8f", 0.1405, 0.1283, 0.8332], ["Si", "8f", 0.1812, 0.409, 0.3095], ["O", "8f", 0.0189, 0.0969, 0.899], ["O", "8f", 0.0888, 0.5043, 0.1452], ["O", "8f", 0.118, 0.2101, 0.3179], ["O", "8f", 0.2039, 0.145, 0.6739], ["O", "8f", 0.1997, 0.4361, 0.9424]], "relaxed_in": "r²SCAN+rVV10", "starting_structure": "a measured one from the Crystallography Open Database", "before_relaxation": {"space_group": "C2/c", "cell": {"a": 14.402, "b": 6.721, "c": 10.41, "beta": 122.2}, "sites": [["Y", "8f", 0.037, 0.243, 0.466], ["Y", "8f", 0.141, 0.122, 0.835], ["Si", "8f", 0.181, 0.407, 0.308], ["O", "8f", 0.015, 0.102, 0.897], ["O", "8f", 0.089, 0.498, 0.143], ["O", "8f", 0.118, 0.213, 0.318], ["O", "8f", 0.202, 0.157, 0.67], ["O", "8f", 0.203, 0.429, 0.94]]}}, "measured": ["Measured at an unlisted temperature: a = 14.402 Å, b = 6.721 Å, c = 10.410 Å and β = 122.20° (Kristallografiya 15, 926, 1970; COD 1542007). The relaxed volume is 0.8% smaller. In the measured cell, the relaxed fractional coordinates put every atom within 0.09 Å of its measured place."], "notes_on_the_results": {"notes": ["Relaxed Y₂SiO₅: space group C2/c, 32 atoms in the primitive cell, 13.22 Å³ per atom, 4.49 g/cm³", "Neighbours: Y1 has 7 O at 2.21 to 2.57 Å [1 more O at 3.27 Å]. Y2 has 6 O (1 at 2.20, 4 at 2.28 and 1 at 2.29 Å) [1 more O at 2.98 Å]. Si has 4 O (1 at 1.61, 2 at 1.63 and 1 at 1.64 Å) [SiO₄ tetrahedron, angles 102 to 115°]. O1 has 4 Y at 2.20 to 2.36 Å. O2, O4 and O5 have 1 Si at 1.61 to 1.63 Å and 2 Y at 2.28 to 2.33 Å. O3 has 1 Si at 1.64 Å and 3 Y (1 at 2.28, 1 at 2.37 and 1 at 2.57 Å). The shortest Y–Si distance is 3.10 Å, Y–Y 3.38 Å and Si–Si 3.97 Å.", "Formation energy: −3.705 eV per atom, from hcp Y (space group P6_3/mmc, ferromagnetic in r²SCAN+rVV10, unlike the real metal; the moments lower it by about 40 meV per atom), Si (space group Fd-3m) and O₂ molecules.", "Magnetism: no moments survive from a start with parallel spins.", "Band gap (r²SCAN+rVV10): 5.45 eV, direct, at Γ. The valence bands are as high at the zone-boundary point k = (1, 0, 0), to within 0.01 eV. Here k is in the reciprocal axes of the conventional cell."]}, "run_times": {"this_calculation": ["The learned potential PET-MAD, first guess at the structure, which DFT may not use (32 atoms): 14 s on 4 vCPUs (Intel Xeon).", "r²SCAN+rVV10 single point (32 atoms, 30 k-points, spin-polarised): 24 s on 16 vCPUs (AMD EPYC).", "r²SCAN+rVV10 single point (32 atoms, 108 k-points): 48 s on 4 vCPUs (Intel Xeon 6975P-C).", "r²SCAN+rVV10 relaxation (32 atoms, 30 k-points, 7 steps): 48 s on 16 vCPUs (AMD EPYC).", "r²SCAN+rVV10 single point with band energies (32 atoms, 30 k-points, bands at 65 k-points): 5 s on one H100 GPU.", "r²SCAN+rVV10 single point with band energies (32 atoms, 30 k-points, bands at 21 k-points): 17 s on 16 vCPUs (AMD EPYC).", "Together these used 28 vCPU-minutes and 5 s of an H100."]}}